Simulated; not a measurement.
{"formula": "MgIr2", "space_group": "C2/m", "property": "band gap", "method": {"name": "HSE06, without phonons or spin–orbit coupling", "program": "dft", "known_error": "In our tests HSE06 closed several narrow gaps, of up to 0.3 eV, and an optical one of 0.75 eV. A zero can also be false where the real crystal has a lower symmetry."}, "values": {"band_gap_eV": 0.0, "band_gap_with_spin_orbit_eV": null}, "structure": {"cell": {"a": 10.036, "b": 2.761, "c": 6.624, "beta": 104.14}, "sites": [["Mg", "4i", 0.021, 0, 0.3003], ["Ir", "4i", 0.291, 0, 0.3562], ["Ir", "4i", 0.3573, 0, 0.9825]], "relaxed_in": "r²SCAN", "starting_structure": "a calculated one from the Alexandria database"}, "ground_state": {"method": "r²SCAN", "program": "dft", "energy_above_hull_meV_per_atom": 96, "band_gap_eV": 0.0, "band_gap_with_spin_orbit_eV": 0.0, "magnetic_order": "none"}, "notes_on_the_results": {"notes": ["HSE06 with spin–orbit coupling wasn't run, since so plain a metal would have no gap with it either.", "The remaining notes are on the crystal's structure and ground state.", "Another structure of this formula, a measured one (COD 7222586) in space group P6_3/mmc, lies 79 meV per atom below the crystal."]}, "run_times": {"this_property": ["HSE06 single point with band energies (6 atoms, 192 k-points, bands at 8 k-points): 17 s on 16 vCPUs (Intel Xeon)."]}}